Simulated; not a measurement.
{"material": "amorphous SiO₂/largely crystalline HfO₂ with an oxide layer of 75% Na and 25% Li", "family": "dipole layers between amorphous silica and largely crystalline hafnia", "design": {"dopant": "Li", "codopant": "Na", "share": 75}, "added_cations_1e14_per_cm2": {"Li": 1.81, "Na": 5.44}, "method": "Learned potentials made this structure. NEP89 quenched the two films, and PET-MAD relaxed them, and then, with every mass set to 25 u, melted the middle of the stack at 5000 K, held it at 3200 K for 4.5 ps, cooled it to 1400 K in 9 ps and then to 100 K, and relaxed it. r²SCAN at 500 eV (PAW, Γ point, dipole correction) then relaxed it for up to 12 steps, towards 0.12 eV/Å. Atoms tagged 0 stayed where the potentials put them, and those tagged 2 moved as one body. The undoped stacks' and crystalline oxides' values were calculated beforehand in the DFT code, with the same PAW files. A threshold shift is the vacuum step of a blank, which is the same stack with a layer of HfO₂, less this stack's.", "check_against_measurements": "This method missed its check: for six elements, differences between mean shifts were 0.32 V off, where 0.25 was allowed and predicting no change gives 0.44. That supports a large change's direction, and not its size. The other quantities are unchecked. No measured shift was compared for Li. No measured shift was compared for Na.", "limits": "There is no silicon channel, gate metal or fixed charge, and the layer was put at the interface by hand. The potentials have no explicit long-range electrostatics. PET-MAD's energies favour large dipoles more than r²SCAN's do, so it probably exaggerates differences between layers. The slab's free faces can set its gap. The melt's height is fixed by an assumed volume for each oxide, which the added thickness mostly repeats.", "note": "This is one small glass. Its step scatters from glass to glass by 0.6 to 1.2 V, depending on the layer, so only the mean of many is a prediction. A state's shares are as the DFT code divides it among the atoms, and another division would give other shares.", "zero_of_the_shifts": "The blank only adds HfO₂ to HfO₂, which should shift nothing, yet its vacuum step lies 0.26 ± 0.05 V from that of the stack with no layer, for an unknown cause. So the zero of these shifts is unsure by about that much, and those from the blank were mostly more negative than the measured ones.", "threshold_shift_of_all_cells_V": {"mean": -1.454, "standard_error": 0.088, "cells": 125, "mean_from_the_stack_with_no_layer": -1.189}, "r2SCAN": {"vacuum_step_hafnia_less_silica_eV": -0.553, "slab_gap_eV": 4.213, "highest_filled_state_shares": {"O": 0.94, "Si": 0.02, "Hf": 0.01, "Na": 0.03, "Li": 0.0}, "lowest_empty_state_shares": {"O": 0.39, "Si": 0.0, "Hf": 0.61, "Na": 0.0, "Li": 0.0}, "threshold_shift_V": -1.065, "largest_force_left_eV_per_angstrom": 0.115, "dopants": {"Li": {"effective_coordination_number": 2.38, "oxygen_bond_angstrom": 1.97, "share_of_its_oxygens_on_Si": 1.0, "share_of_its_oxygens_on_Hf": 0.0}, "Na": {"effective_coordination_number": 4.16, "oxygen_bond_angstrom": 2.402, "share_of_its_oxygens_on_Si": 0.5, "share_of_its_oxygens_on_Hf": 0.65}}, "Si_O_Si_bridges": 45, "oxygens_on_one_Si": 7, "O_O_bonds": 0}, "structure_from_the_learned_potentials": {"cell_angstrom": [10.5, 10.5, 28.0], "elements": "O O O O Si O Si O O O O O Si O O Si Si Si O Si Si O O O Si O Si O O Si O O O Si O O O O O Si Si O O Si O O O O O Si Si O O O O O O Si Si O Si O O O Si Si O O Si O O Si O O Hf Hf O O O O O O O O O Hf Hf O Hf O Hf Hf Hf Hf O O Hf O Hf O O O O O O O O Hf Hf O Hf Hf Hf O O O Hf O O O O O O Hf O Hf O O O O O O Hf Hf O O O Hf O O O O Hf Hf Na O O Li Na Na Na Na Na O O Li", "tags": "101100001101111010111001000011101101111100010001011101000000111001010010112112121122211212111222212212111212222211222221211211111212212111122212111111111111", "positions_angstrom": [[3.235, 8.284, 9.999], [8.443, 6.073, 7.844], [6.386, 5.416, 12.258], [5.144, 10.193, 11.995], [9.724, 2.888, 8.325], [2.887, 0.908, 8.03], [4.263, 3.494, 6.998], [10.034, 6.24, 5.834], [0.771, 9.061, 10.196], [2.895, 2.936, 15.352], [4.219, 4.968, 6.331], [9.814, 6.568, 10.275], [3.175, 1.733, 9.479], [5.391, 6.827, 10.24], [0.83, 4.811, 11.468], [7.697, 0.242, 5.855], [1.94, 3.611, 14.196], [8.454, 5.959, 6.211], [6.834, 1.556, 10.884], [2.376, 4.303, 11.313], [6.029, 7.007, 11.746], [3.634, 6.554, 8.192], [2.22, 6.694, 6.028], [9.175, 0.618, 11.844], [1.938, 1.7, 6.943], [7.77, 4.581, 5.621], [6.352, 8.117, 6.115], [4.83, 7.526, 5.97], [7.744, 4.944, 10.096], [5.763, 0.361, 10.67], [8.213, 3.192, 12.008], [3.028, 2.708, 6.242], [8.906, 8.902, 9.12], [9.012, 5.567, 9.264], [8.655, 2.882, 7.138], [9.128, 2.077, 9.628], [4.806, 7.625, 12.663], [0.766, 2.596, 13.814], [2.447, 0.471, 10.423], [8.434, 1.799, 11.116], [7.491, 9.409, 8.498], [9.236, 10.458, 5.412], [0.541, 7.594, 7.929], [2.304, 9.396, 10.712], [6.641, 9.567, 5.383], [3.904, 3.24, 8.59], [10.012, 4.357, 8.96], [6.561, 9.782, 9.768], [6.643, 8.289, 7.698], [3.838, 6.783, 9.775], [7.759, 4.731, 11.72], [2.669, 9.242, 12.304], [7.672, 0.173, 7.489], [0.364, 7.14, 12.826], [0.144, 10.117, 7.696], [0.609, 8.67, 5.528], [5.844, 3.1, 6.827], [0.024, 8.908, 8.777], [0.727, 7.261, 6.328], [7.322, 1.73, 5.303], [10.35, 6.064, 11.768], [2.393, 2.892, 10.458], [3.148, 5.551, 10.596], [1.306, 0.767, 5.771], [0.179, 10.134, 6.066], [4.21, 9.133, 12.903], [0.671, 2.4, 7.744], [8.979, 5.491, 12.461], [3.73, 6.478, 6.595], [7.495, 7.1, 5.569], [4.72, 1.273, 9.845], [7.357, 3.101, 6.209], [7.924, 6.958, 17.672], [10.382, 3.628, 17.05], [7.462, 7.142, 22.269], [1.121, 3.728, 18.629], [9.321, 5.69, 15.266], [8.609, 1.892, 22.697], [2.27, 5.366, 18.286], [8.936, 3.643, 20.884], [7.37, 1.71, 18.471], [2.289, 0.232, 16.652], [3.359, 5.388, 22.694], [0.962, 3.639, 20.691], [0.923, 8.891, 22.65], [1.133, 0.15, 18.402], [8.967, 2.077, 17.313], [8.611, 8.89, 22.697], [6.111, 3.517, 18.502], [6.21, 3.644, 20.684], [3.485, 9.021, 16.31], [3.619, 1.914, 16.894], [1.342, 7.116, 18.648], [7.462, 3.642, 22.27], [3.365, 8.895, 22.693], [6.169, 8.893, 22.638], [4.801, 8.894, 21.164], [10.044, 0.172, 17.149], [10.053, 8.892, 21.175], [3.364, 1.892, 22.693], [10.334, 8.86, 18.988], [3.681, 3.642, 20.876], [2.355, 8.786, 18.25], [2.176, 7.853, 15.462], [2.278, 2.085, 18.382], [3.685, 7.143, 20.884], [7.343, 7.871, 11.906], [4.801, 1.894, 21.163], [7.465, 0.141, 22.27], [0.92, 1.894, 22.652], [10.052, 1.893, 21.176], [2.214, 3.641, 22.274], [6.058, 0.159, 18.528], [8.426, 1.736, 15.526], [8.934, 7.145, 20.879], [6.164, 5.393, 22.641], [2.214, 7.142, 22.274], [6.211, 7.141, 20.682], [0.964, 7.145, 20.69], [4.95, 3.436, 16.95], [3.684, 0.145, 20.877], [5.381, 5.428, 18.959], [4.916, 0.304, 16.832], [2.219, 0.142, 22.275], [2.87, 3.934, 12.812], [6.02, 7.252, 18.36], [7.819, 4.002, 17.548], [10.338, 1.888, 19.064], [4.89, 1.865, 19.047], [0.917, 5.396, 22.642], [4.796, 7.518, 16.846], [8.607, 5.395, 22.693], [4.798, 5.392, 21.166], [0.524, 6.9, 14.876], [6.168, 1.895, 22.637], [5.133, 8.914, 19.112], [10.251, 5.385, 19.075], [9.197, 5.405, 17.194], [7.359, 9.471, 17.568], [8.937, 0.142, 20.884], [0.963, 0.141, 20.694], [6.212, 0.141, 20.684], [9.184, 8.747, 17.177], [10.048, 5.395, 21.169], [10.358, 0.561, 14.745], [4.291, 9.546, 14.445], [1.523, 5.111, 14.751], [8.571, 9.211, 11.4], [8.058, 7.177, 13.982], [9.281, 3.526, 14.234], [0.898, 1.546, 11.836], [3.62, 5.373, 16.279], [6.538, 0.518, 15.111], [0.111, 7.041, 17.077], [9.565, 8.514, 15.248], [5.679, 2.864, 9.356]]}, "structure_after_r2SCAN": {"cell_angstrom": [10.5, 10.5, 28.0], "elements": "O O O O Si O Si O O O O O Si O O Si Si Si O Si Si O O O Si O Si O O Si O O O Si O O O O O Si Si O O Si O O O O O Si Si O O O O O O Si Si O Si O O O Si Si O O Si O O Si O O Hf Hf O O O O O O O O O Hf Hf O Hf O Hf Hf Hf Hf O O Hf O Hf O O O O O O O O Hf Hf O Hf Hf Hf O O O Hf O O O O O O Hf O Hf O O O O O O Hf Hf O O O Hf O O O O Hf Hf Na O O Li Na Na Na Na Na O O Li", "tags": "101100001101111010111001000011101101111100010001011101000000111001010010112112121122211212111222212212111212222211222221211211111212212111122212111111111111", "positions_angstrom": [[3.257, 8.298, 9.98], [8.443, 6.073, 7.844], [6.442, 5.458, 12.249], [5.15, 10.203, 11.903], [9.724, 2.888, 8.325], [2.887, 0.908, 8.03], [4.263, 3.494, 6.998], [10.034, 6.24, 5.834], [0.789, 9.093, 10.182], [3.069, 3.035, 15.229], [4.219, 4.968, 6.331], [9.851, 6.589, 10.204], [3.187, 1.737, 9.465], [5.439, 6.848, 10.205], [0.884, 4.814, 11.409], [7.697, 0.242, 5.855], [2.108, 3.67, 14.072], [8.454, 5.959, 6.211], [6.844, 1.596, 10.852], [2.427, 4.314, 11.24], [6.076, 7.034, 11.716], [3.634, 6.554, 8.192], [2.22, 6.694, 6.028], [9.172, 0.635, 11.838], [1.938, 1.7, 6.943], [7.77, 4.581, 5.621], [6.352, 8.117, 6.115], [4.83, 7.526, 5.97], [7.752, 4.96, 10.077], [5.782, 0.399, 10.62], [8.245, 3.22, 11.982], [3.028, 2.708, 6.242], [8.908, 8.901, 9.111], [9.021, 5.572, 9.248], [8.655, 2.882, 7.138], [9.153, 2.067, 9.623], [4.828, 7.638, 12.598], [0.926, 2.668, 13.679], [2.485, 0.474, 10.415], [8.441, 1.821, 11.104], [7.491, 9.409, 8.498], [9.236, 10.458, 5.412], [0.541, 7.594, 7.929], [2.326, 9.402, 10.706], [6.641, 9.567, 5.383], [3.904, 3.24, 8.59], [10.012, 4.357, 8.96], [6.572, 9.807, 9.749], [6.643, 8.289, 7.698], [3.879, 6.807, 9.76], [7.802, 4.763, 11.7], [2.7, 9.248, 12.293], [7.672, 0.173, 7.489], [0.485, 7.21, 12.641], [0.144, 10.117, 7.696], [0.609, 8.67, 5.528], [5.844, 3.1, 6.827], [0.024, 8.908, 8.777], [0.727, 7.261, 6.328], [7.322, 1.73, 5.303], [10.422, 6.084, 11.677], [2.381, 2.899, 10.395], [3.198, 5.564, 10.544], [1.306, 0.767, 5.771], [0.179, 10.134, 6.066], [4.262, 9.153, 12.832], [0.671, 2.4, 7.744], [9.054, 5.52, 12.383], [3.73, 6.478, 6.595], [7.495, 7.1, 5.569], [4.742, 1.305, 9.799], [7.357, 3.101, 6.209], [8.205, 7.096, 17.438], [10.641, 3.742, 16.778], [7.775, 7.246, 21.985], [1.405, 3.834, 18.339], [9.561, 5.817, 15.048], [8.923, 1.996, 22.413], [2.55, 5.469, 17.992], [9.249, 3.748, 20.6], [7.661, 1.836, 18.231], [2.587, 0.322, 16.469], [3.673, 5.493, 22.41], [1.275, 3.744, 20.407], [1.236, 8.996, 22.365], [1.407, 0.271, 18.157], [9.244, 2.183, 17.051], [8.924, 8.994, 22.413], [6.392, 3.619, 18.212], [6.524, 3.748, 20.4], [3.758, 9.085, 16.183], [3.92, 1.993, 16.706], [1.622, 7.204, 18.375], [7.775, 3.746, 21.986], [3.679, 9.0, 22.409], [6.483, 8.998, 22.354], [5.115, 8.998, 20.88], [10.337, 0.289, 16.88], [10.367, 8.997, 20.891], [3.678, 1.997, 22.409], [10.621, 8.972, 18.715], [3.994, 3.746, 20.592], [2.655, 8.871, 18.061], [2.446, 7.931, 15.302], [2.564, 2.199, 18.165], [3.999, 7.247, 20.6], [7.382, 7.911, 11.872], [5.114, 1.998, 20.879], [7.778, 0.245, 21.986], [1.234, 1.998, 22.368], [10.366, 1.997, 20.892], [2.528, 3.745, 21.99], [6.375, 0.263, 18.25], [8.646, 1.815, 15.295], [9.247, 7.25, 20.595], [6.478, 5.497, 22.357], [2.528, 7.246, 21.99], [6.525, 7.245, 20.398], [1.277, 7.249, 20.406], [5.261, 3.52, 16.644], [3.998, 0.249, 20.593], [5.663, 5.518, 18.688], [5.201, 0.379, 16.592], [2.533, 0.246, 21.991], [3.037, 3.95, 12.687], [6.304, 7.331, 18.108], [8.082, 4.116, 17.264], [10.621, 1.998, 18.785], [5.168, 1.961, 18.744], [1.23, 5.501, 22.358], [5.097, 7.561, 16.586], [8.921, 5.499, 22.409], [5.112, 5.496, 20.882], [0.778, 7.008, 14.68], [6.482, 1.999, 22.353], [5.446, 9.017, 18.821], [10.551, 5.498, 18.798], [9.454, 5.519, 16.964], [7.653, 9.635, 17.214], [9.251, 0.246, 20.6], [1.277, 0.245, 20.41], [6.526, 0.246, 20.4], [9.465, 8.875, 16.916], [10.362, 5.5, 20.885], [10.483, 0.599, 14.484], [4.474, 9.633, 14.327], [1.722, 5.202, 14.549], [8.627, 9.246, 11.409], [8.241, 7.269, 13.897], [9.474, 3.642, 14.097], [0.9, 1.596, 11.72], [3.913, 5.446, 15.99], [6.837, 0.471, 14.904], [0.365, 7.158, 16.82], [9.825, 8.644, 14.989], [5.66, 2.936, 9.438]]}, "run_times": ["melt and quench of 2 cells with the learned potential PET-MAD, 64 runs (156 atoms): 2,071 to 7,393 s each on 4 vCPUs (AMD EPYC, Intel Xeon).", "r²SCAN relaxation, 126 runs (156 atoms): 105 to 1,042 s each on 16 vCPUs (AMD EPYC, Intel Xeon).", "HSE06 single point, 4 runs (156 atoms): 309 to 415 s each on 16 vCPUs (AMD EPYC)."]}